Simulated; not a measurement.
{"formula": "C6H12N5NaO5", "space_group": "P-1", "property": "relaxed structure and formation energy", "method": {"name": "r²SCAN+rVV10", "program": "dft", "known_error": "On molecular and organic crystals with hydrogen in our tests, none with a Hubbard U, it put 14 formation energies 0.1 eV per atom below their measured enthalpies, and made volumes 5% too small, on average. Its competing phases and elements may have used any of our builds. Put on one zero, their energies agreed within 0.13 meV per atom in nine of ten, but about one magnetic run in fifty ended in another state."}, "notes": ["The hull is built from a list of measured and predicted phases of these elements, in the same method. Most of those were relaxed by a learned potential and then loosely by DFT, which in a few left the potential's cell as it was.", "The formation energy leaves out zero-point energy, which matters with so much hydrogen.", "The cohesive energy is relative to free atoms, and not to free molecules.", "An organic compound can lie far above the hull and still keep, since its bonds change only over high barriers.", "The groups are judged by their atoms' distances, and leave out bonds to metals.", "A label such as C1 counts that element's sites, in the structure's order.", "The formation energy is relative to bcc Na, graphite, O₂ molecules, N₂ molecules and H₂ molecules.", "Our list of phases has no other structure of this formula, so none was compared.", "In a crystal of molecules, the gap in r²SCAN+rVV10 was typically 35 to 45% narrower than by G₀W₀ in our tests."], "values": {"formation_energy_eV_per_atom": -0.481, "energy_above_hull_meV_per_atom": 233, "cohesive_energy_eV_per_atom": 4.4, "band_gap_eV": 3.02, "gap_is_direct": false, "least_direct_gap_eV": 3.04, "density_g_per_cm3": 1.61, "volume_Å3_per_atom": 9.12, "magnetic_order": "none", "covalent_groups_of_non_metals_per_formula_unit": {"C6H4N5O": 1, "H2O": 4}, "dimensions_of_bonding": 0, "is_polar": false, "nearest_neighbours_Å": {"O–H": 0.98, "C–H": 1.08, "O–N": 1.31, "N–N": 1.32, "C–N": 1.34, "C–C": 1.37, "Na–O": 2.35}, "neighbours": {"Na": "6 O at 2.35 to 2.45 Å [NaO₆ octahedron, angles 78 to 110°]", "C1 and C4": "1 H at 1.08 Å, 1 N at 1.35 Å and 1 C at 1.37 Å (N–C–C 121°)", "C2 and C5": "1 H at 1.08 Å and 2 C at 1.37 to 1.40 Å (C–C–C 121°)", "C3": "2 N at 1.34 Å and 1 C at 1.45 Å", "C6": "3 C (2 at 1.40 and 1 at 1.45 Å)", "O1": "1 N at 1.31 Å and 1 Na at 2.40 Å", "O2, O3 and O5": "2 H at 0.98 to 0.99 Å (102 to 108° apart) and 1 Na at 2.35 to 2.45 Å", "O4": "2 H at 0.98 Å (104° apart) and 2 Na at 2.38 and 2.39 Å (Na–O–Na 88°)", "N1 and N4": "2 N at 1.32 to 1.33 Å (109 to 110° apart)", "N2 and N5": "1 N at 1.33 Å and 1 C at 1.34 Å (N–N–C 105°)", "N3": "1 O at 1.31 Å and 2 C at 1.35 Å", "H1, H5, H10 and H12": "1 C at 1.08 Å", "H2, H9 and H11": "1 O at 0.98 Å, facing 1 O at 1.79 to 1.82 Å (O–H···O 146 to 170°)", "H3, H6 and H7": "1 O at 0.98 to 0.99 Å, facing 1 N at 1.78 to 1.86 Å (O–H···N 165 to 178°)", "H4 and H8": "1 O at 0.98 to 0.99 Å, facing 1 O at 1.71 to 1.72 Å (O–H···O 166 to 171°)"}, "shortest_distances_of_other_pairs_Å": {"Na–Na": 3.33}, "lowest_mixture_of_other_formulas": [{"formula": "NH4CH2O2N", "space_group": "Ibam", "share_of_atoms": 0.759, "formation_energy_eV_per_atom": -0.731, "structure_is_from": "the Materials Project"}, {"formula": "NaCON", "space_group": "R-3c", "share_of_atoms": 0.138, "formation_energy_eV_per_atom": -1.156, "structure_is_from": "our own calculations"}, {"formula": "C", "share_of_atoms": 0.103}], "energy_above_that_mixture_meV_per_atom": 233}, "structure": {"cell": {"a": 6.812, "b": 7.227, "c": 12.032, "alpha": 79.56, "beta": 83.66, "gamma": 65.34}, "sites": [["Na", "2i", 0.0545, 0.1639, 0.0587], ["C", "2i", 0.136, 0.7056, 0.6292], ["C", "2i", 0.2499, 0.7546, 0.5356], ["C", "2i", 0.4115, 0.2237, 0.5535], ["C", "2i", 0.4362, 0.5982, 0.7411], ["C", "2i", 0.4446, 0.3551, 0.3505], ["C", "2i", 0.464, 0.7259, 0.5436], ["O", "2i", 0.119, 0.58, 0.819], ["O", "2i", 0.1251, 0.6317, 0.1124], ["O", "2i", 0.1655, 0.9117, 0.2191], ["O", "2i", 0.2509, 0.9202, 0.9343], ["O", "2i", 0.3264, 0.3062, 0.0035], ["N", "2i", 0.1581, 0.1746, 0.6534], ["N", "2i", 0.2132, 0.2311, 0.5477], ["N", "2i", 0.2291, 0.628, 0.7305], ["N", "2i", 0.3155, 0.1346, 0.7209], ["N", "2i", 0.478, 0.1636, 0.6603], ["H", "2i", -0.0292, 0.7249, 0.6266], ["H", "2i", 0.0304, 0.5803, 0.1628], ["H", "2i", 0.0567, 0.8898, 0.2749], ["H", "2i", 0.1549, 0.7263, 0.1506], ["H", "2i", 0.1681, 0.8155, 0.4566], ["H", "2i", 0.2813, -0.0008, 0.8643], ["H", "2i", 0.2934, 0.882, 0.2624], ["H", "2i", 0.2757, 0.4213, 0.0472], ["H", "2i", 0.2792, 0.3776, 0.9276], ["H", "2i", 0.2783, 0.385, 0.3392], ["H", "2i", 0.3941, 0.8362, 0.965], ["H", "2i", 0.4977, 0.5352, 0.8248]], "relaxed_in": "r²SCAN+rVV10", "before_relaxation": {"source": "a measured one from the Crystallography Open Database", "space_group": "P-1", "cell": {"a": 6.887, "b": 7.52, "c": 12.258, "alpha": 78.16, "beta": 83.42, "gamma": 66.68}, "sites": [["Na", "2i", 0.0518, 0.1636, 0.0618], ["C", "2i", 0.1427, 0.6983, 0.6285], ["C", "2i", 0.2555, 0.7455, 0.5355], ["C", "2i", 0.4127, 0.2225, 0.5545], ["C", "2i", 0.4284, 0.6147, 0.7386], ["C", "2i", 0.4542, 0.3403, 0.3522], ["C", "2i", 0.4619, 0.7278, 0.5427], ["O", "2i", 0.1182, 0.5896, 0.8188], ["O", "2i", 0.1251, 0.6258, 0.1112], ["O", "2i", 0.1693, 0.906, 0.2164], ["O", "2i", 0.2475, 0.9338, 0.9371], ["O", "2i", 0.3265, 0.3089, 0.0039], ["N", "2i", 0.1611, 0.1734, 0.6534], ["N", "2i", 0.2194, 0.2268, 0.5479], ["N", "2i", 0.2291, 0.6343, 0.7284], ["N", "2i", 0.3128, 0.1398, 0.7198], ["N", "2i", 0.4756, 0.1694, 0.6594], ["H", "2i", 0.0044, 0.7109, 0.622], ["H", "2i", 0.0445, 0.5774, 0.1532], ["H", "2i", 0.0715, 0.8915, 0.2632], ["H", "2i", 0.1486, 0.7025, 0.1463], ["H", "2i", 0.1926, 0.79, 0.4666], ["H", "2i", 0.2715, 0.0053, 0.8761], ["H", "2i", 0.2775, 0.8819, 0.2528], ["H", "2i", 0.2905, 0.4023, 0.0401], ["H", "2i", 0.2962, 0.3596, 0.9365], ["H", "2i", 0.3158, 0.3555, 0.3434], ["H", "2i", 0.3677, 0.8598, 0.9637], ["H", "2i", 0.4875, 0.5698, 0.8084]]}}, "measured": ["Measured at 298 K: a = 6.887 Å, b = 7.520 Å, c = 12.258 Å, α = 78.16°, β = 83.42° and γ = 66.68° (Dai and Chen, Acta Crystallographica E, 2011; COD 2228694). The relaxed volume is 7.2% smaller. In the measured cell, the relaxed fractional coordinates put every atom but H within 0.12 Å of its measured place, and every H within 0.29 Å. A measured place of H is often rough, above all where it was found with X-rays, which hardly see H and put it too near the atom that it is bonded to."], "notes_on_the_results": {"notes": ["DFT reaches this structure both by itself and after a learned potential has taken the relaxation's first steps. No distortion of lower symmetry was looked for, except any that an order of spins or orbitals brings, so the crystal may be unstable against one.", "Its volume ends 7% smaller than in the measured structure from which it began. The calculation leaves out thermal and zero-point expansion.", "Through its 6 O, Na shares an edge with 1 Na. That count leaves out C and N.", "The strongest bonds, judged by their lengths, form separate Na₂C₁₂O₁₀N₁₀H₂₄ groups, and the shortest contact between those is O–H at 1.71 Å. Between atoms other than H it is O–O at 2.67 Å.", "No moments survive from a start with parallel spins.", "The band gap is indirect, from the zone-boundary point k = (0, 0.5, 0.5) to the zone-boundary point k = (0, 0, 0.5). The least direct gap lies at a point near k = (0.11, 0.42, −0.32). Here k is in the reciprocal axes of the conventional cell."]}, "run_times": {"relaxation_and_ground_state": ["The learned potential PET-MAD, first guess at the structure, which DFT may not use (58 atoms): 34 s on 4 vCPUs (AMD EPYC).", "r²SCAN+rVV10 single point, 2 runs (58 atoms, 18 k-points, spin-polarised): 11 to 18 s each on 16 vCPUs (AMD EPYC).", "r²SCAN+rVV10 relaxation, 4 runs (58 atoms): from 18 s (12 k-points, 6 steps) to 24 s (80 k-points, 2 steps) on 16 vCPUs, summing to 85 s.", "r²SCAN+rVV10 single point with band energies, 3 runs (58 atoms, 18 k-points): from 9 s (bands at 15 k-points) to 27 s (bands at 89 k-points) on 16 vCPUs, summing to 47 s.", "Together these used 45 vCPU-minutes."]}}